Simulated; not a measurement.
{"formula": "Ag7Au3Sn", "space_group": "P3m1", "property": "optical response and colour of a metal", "method": {"name": "r²SCAN", "program": "dft", "known_error": "In our tests on 21 metals, its reflectance near 633 nm missed the measured one by 4 percentage points in the median, but by 19 to 28 in copper, TiN and AuAl₂, and in an earlier test by 38 in VN."}, "notes": ["The spectrum is that of independent particles, without local fields or spin–orbit coupling. The free electrons' damping isn't calculated, but taken as 0.1 eV. The transitions between bands are smeared by 0.1 eV, and their lifetimes, which would smooth peaks and dips, are left out.", "A reflectance is a flat surface's at normal incidence, and the colour is that of its mirror reflection in daylight. They and ε are means over polarisations. The film is free-standing and has that mean ε, and the sunlight is AM1.5G. The sphere is far smaller than the wavelength, and a value for a range is a mean over photon energy.", "r²SCAN puts the filled d bands of Ag and Au too high, so any transitions from them begin too low, in a true metal by some tenths of an eV.", "The lowest plasmon is taken as the first energy at which ε₁ rises through zero with an ε₂ under 2, or under 5 if that zero is sharp."], "structure": {"cell": {"a": 5.804, "c": 7.092}, "sites": [["Ag", "1a", 0, 0, 0], ["Ag", "3d", 0.5032, 0.4968, 0.0039], ["Ag", "3d", 0.8317, 0.1683, 0.6641], ["Au", "3d", 0.1649, 0.8351, 0.3283], ["Sn", "1b", "1/3", "2/3", 0.6554]], "relaxed_in": "r²SCAN", "starting_structure": "a calculated one from the Alexandria database"}, "values": {"unscreened_plasma_energy_of_free_electrons_eV": 5.36, "least_unscreened_plasma_energy_over_polarisations_eV": 4.95, "polarisation_of_plasmon_and_onset": "along c", "lowest_plasmon_eV": null, "interband_onset_eV": null, "reflectance_percent": {"450 nm": 60, "550 nm": 78, "633 nm": 81, "650 nm": 82}, "permittivity_at_633_nm": {"ε1": -17, "ε2": 9.1}, "interband_ε2": {"0.5 eV": 144, "0.75 eV": 72, "1 eV": 44, "1.25 eV": 27, "1.5 eV": 20, "2 eV": 8.4, "3 eV": 5.4, "5 eV": 3.9}, "plasmonic_quality_−ε1/ε2_at_633_nm": 1.9, "colour_CIELAB": {"L*": 90, "a*": -2, "b*": 14, "C*": 14}, "sunlight_absorbed_by_an_opaque_piece_percent": 22, "daylight_through_a_10_nm_film_percent": 40, "width_of_hyperbolic_range_eV": 0.0, "absorption_of_a_small_sphere_in_water_um2_per_um3": {"400 to 700 nm": 30, "700 to 1350 nm": 2.3}, "mean_interband_ε2_from_800_to_2500_nm": 53}, "ground_state": {"method": "r²SCAN", "program": "dft", "energy_above_hull_meV_per_atom": 99, "magnetic_order": "none"}, "notes_on_the_results": {"notes": ["The free electrons' plasma energy is 5.36 eV (5.0 across c and 6.1 along c). The plasmon is given for light polarised along c, where the crystal conducts best. That polarisation's ε₁ first rises through zero at 7.39 eV, but with an ε₂ of 2.6 that is too damped to count as a plasmon. With such a loss a zero counts only if its width is under a fifth of its energy, and this one's width is more than that energy. That polarisation has no plasmon up to 22 eV.", "Up to 8 eV, the mean ε₂ of the transitions between bands has a local peak of 6.7 at 3.4 eV. For light polarised along c, the ε₂ of the transitions between bands is already over 1 at 0.3 eV, the lowest energy that is looked at, so no onset is given.", "The absorption of a small sphere of it in water has no strong, clear peak between 0.5 and 5 eV, but rises to 102 μm² per μm³ by 5 eV. The sphere's plasmon needs ε₁ near −3.5 and a small ε₂."]}, "run_times": {"this_property": ["r²SCAN single point with independent-particle optics (11 atoms, 288 k-points, 164 bands, k·p interpolation between the k-points): 4.1 min on 4 vCPUs (Intel Xeon)."]}}